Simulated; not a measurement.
{"property": "hyperfine couplings of a paramagnetic defect, as ESR and ENDOR would see them", "host": "α-Al₂O₃", "formula": "Al2O3", "defect": "Hf on a site of Al next to Mg on a site of Al", "symbol": "Hf_Al–Mg_Al", "charge": -1, "spin_S": "1/2", "method": "Every coupling is calculated by DFT, and not measured, in the plane-wave PAW program VASP 6.6.1 (a patched build), with the tensors as in Szász, Hornos, Marsman and Gali (Phys. Rev. B 88, 075202). Each is under its method's name: the screened hybrid HSE06; DD-PBE0, an unscreened hybrid with a share of 1/ε∞ = 0.322 of exact exchange (with ε∞ from r²SCAN in our DFT code); the meta-GGA r²SCAN; or the GGA PBEsol. With less exact exchange a trapped carrier tends to spread further. The cell has 190 sites, on r²SCAN's lattice from our DFT code, with the Γ point alone, a cutoff of 405 eV and the PAW files Al_GW, Hf_sv, Mg_pv and O. The starting structure and the spin came from an earlier search over sites, shapes and spins, in r²SCAN and HSE06 in our DFT code. HSE06 relaxed it at that spin, aiming at forces under 0.05 eV/Å. Each method was then made self-consistent at that one structure and spin, from HSE06's orbitals. The contact term includes VASP's perturbative term for the core's polarisation at O, which VASP finds with a GGA's potential in every method. It leaves out the frozen core's polarisation at Al, Hf and Mg. No quadrupole coupling is given for Hf, as the field gradient there depends too much on the PAW file or on spin–orbit coupling. The calculation is scalar-relativistic, with no spin–orbit coupling, and so has no g shift and no orbital term. It has no vibrations either. Nuclear spins, moments and abundances are from EasySpin's table, after Stone (IAEA INDC(NDS)-0658 and 0650).", "lab_check": "Couplings of a host's own d metal, or of a guest like it, with spin in its d shell are hardly checked, and may be as poor as those of other transition metals. For transition-metal guests' own nuclei, the method missed its check against 28 measured couplings: HSE06's median error in a coupling's size was 39%, with 8 within 30%. DD-PBE0's was 39%, r²SCAN's 51% and PBEsol's 48%. Even the 16 d³ and d⁵ ions of V to Fe, which have little orbital moment, were all too small in size in HSE06, by 30 to 57%. The 5 d⁷ and d⁸ ions of Co, Ni and Cu, whose orbital term is left out, were all too large, by 15 to 216%. For nuclei other than transition-metal guests' own, the method passed its check against 73 measured couplings of 45 centres: HSE06's median error in a coupling's size was 7%, with 65 within 30%. DD-PBE0's was 7%, r²SCAN's 10% and PBEsol's 19%. HSE06's median error in 16 measured quadrupole couplings' sizes was 8%, and 58 of 71 centres had the point group of their source's model. Signs weren't checked, and many of the measured values were read from abstracts or from others' tables. Another 8 measured centres have no finished calculation.", "known_error": "In tests in HSE06 on a few centres, the largest coupling of the atom with the most spin changed by up to 7% in a cell twice as large (5 centres, in SiC, AlN, Si₃N₄ and HfO₂), by up to 3% with a higher cutoff and finer grids (9 centres), and by under 1% when relaxed further (10). In the first two of those tests, weaker couplings changed by up to 11% and 6%. All of those were at the Γ point. For five more centres in smaller cells of InGaZnO₄, In₂O₃ and ZnO, three of them at a mean-value point, the higher cutoff and finer grids changed none by over 4%. In narrower gaps the spin reaches further, and the errors are larger: for Se⁺ in Si, in PBEsol, 512 sites on a mesh changed the nearest Si's coupling by about 20%, and a weaker one by over a factor of two. Each PAW file was tested on a few small radicals or free ions, against all-electron X2C in PySCF in the same functional, with the coupling's operator by our own code. Each isotope below has VASP's error in a for the worst test with s-like spin, and for the worst with pure p or d spin, whose a comes from polarisation alone, where there was such a test. Those errors are percentages of the all-electron HSE06 value, and a positive one lies on the side away from zero. With p or d spin, much of r²SCAN's and PBEsol's difference from HSE06 in a is this error in the core's treatment, so b and the atoms' spins compare the functionals more fairly. The field gradients weren't tested in that way. Quadrupole couplings of B, Zn, Ga, Ge and In may be somewhat off. Searching 61 defects again, with three times the random moves, found a lower state at 7 of their 183 stable charges (4%).", "definitions": "Couplings are for H = S·A·I, with the state's whole spin S, and include the sign of the isotope's magnetic moment. The isotropic part a is the contact term. The axial part b is half of the dipolar principal value of largest size, so an axial tensor has a + 2b along its axis and a − b across it. At g = 2, 28.0 MHz splits a line by 1 mT. Vzz is the electric field gradient's principal value of largest size, and η is |Vxx − Vyy|/|Vzz|. In the methods other than HSE06, b and Vzz are from the principal values whose axes lie nearest to HSE06's. An atom's spin is the net spin, in electrons, of all the space that is nearer to it than to any other atom, so a vacancy's is shared among its neighbours. The parts by angular momentum are those within its PAW sphere, which misses much of a diffuse orbital and can take in some of a neighbour's. Places are in Å from the defect's middle. They and the axes are in the Cartesian frame of the primitive cell below. A small v is a vacancy.", "notes": ["Spin lies in the d shell of Hf. Except in high-spin d⁵ and octahedral d³, the missing orbital term can change its couplings by up to a factor of three, or even their sign.", "The quadrupole coupling of Al may be somewhat too small, through its PAW file."], "structure_in_HSE06": {"in_words": "One Hf lies on a 6-fold site of Al, with 6 O at 2.05 to 2.14 Å. One Mg lies on a 6-fold site of Al, with 6 O at 1.96 to 2.13 Å. Those two atoms are 2.78 Å apart.", "atoms_as_element_x_y_z_spin": ["Hf 0.00 0.00 1.39 0.62", "Mg 0.00 0.00 -1.39 0.01", "O -0.76 -1.60 -2.22 0.00", "O -1.01 1.46 -2.22 0.00", "O 1.77 0.14 -2.22 0.00", "O -1.05 -1.57 2.17 0.05", "O 1.89 -0.12 2.17 0.05", "O -0.84 1.70 2.17 0.05", "O -1.62 -0.03 -0.01 0.03", "O 0.78 1.42 -0.01 0.03", "O 0.84 -1.39 -0.01 0.03"]}, "spin_on_all_atoms_by_element": {"HSE06": {"Al": 0.04, "Hf": 0.62, "Mg": 0.01, "O": 0.33}, "DD-PBE0": {"Al": 0.03, "Hf": 0.63, "Mg": 0.01, "O": 0.32}, "r²SCAN": {"Al": 0.04, "Hf": 0.61, "Mg": 0.01, "O": 0.34}, "PBEsol": {"Al": 0.1, "Hf": 0.5, "Mg": 0.01, "O": 0.39}}, "isotopes": {"¹⁷⁷Hf": {"I": "7/2", "γ/2π_MHz/T": 1.728, "Q_barn": 3.37, "natural_abundance_percent": 18.6, "tests_on_radicals": {"with pure d spin": "none", "with s-like spin": {"all_electron_a_in_HSE06_MHz": 511, "VASP's_error_percent": {"HSE06": 10, "r²SCAN": 10, "PBEsol": 12}}, "VASP's_error_in_b_in_HSE06_percent": -7}}, "²⁵Mg": {"I": "5/2", "γ/2π_MHz/T": -2.608, "Q_barn": 0.199, "natural_abundance_percent": 10.0, "tests_on_radicals": {"with s-like spin": {"all_electron_a_in_HSE06_MHz": -177, "VASP's_error_percent": {"HSE06": 0, "r²SCAN": -6, "PBEsol": 0}}, "VASP's_error_in_b_in_HSE06_percent": 1}}, "¹⁷O": {"I": "5/2", "γ/2π_MHz/T": -5.774, "Q_barn": -0.0256, "natural_abundance_percent": 0.038, "tests_on_radicals": {"with s-like spin": {"all_electron_a_in_HSE06_MHz": -275, "VASP's_error_percent": {"HSE06": 3, "r²SCAN": 15, "PBEsol": 6}}, "with pure p spin": {"all_electron_a_in_HSE06_MHz": -58.8, "VASP's_error_percent": {"HSE06": 5, "r²SCAN": 69, "PBEsol": 19}}, "VASP's_error_in_b_in_HSE06_percent": 2}}, "²⁷Al": {"I": "5/2", "γ/2π_MHz/T": 11.103, "Q_barn": 0.1466, "natural_abundance_percent": 100.0, "tests_on_radicals": {"with s-like spin": {"all_electron_a_in_HSE06_MHz": 640, "VASP's_error_percent": {"HSE06": -1, "r²SCAN": -5, "PBEsol": 0}}, "with pure p spin": {"all_electron_a_in_HSE06_MHz": -118, "VASP's_error_percent": {"HSE06": 4, "r²SCAN": 11, "PBEsol": -4}}, "VASP's_error_in_b_in_HSE06_percent": 0}}}, "about_the_shells": "No symmetry was imposed on the runs. The approximate point group has those of the crystal's operations that keep the nearby atoms within 0.07 Å (0.2 Å in a flexible network, if its bonds match), and the main spins and their couplings within 15%, in HSE06 or on a mesh if one was run. Spins and tensors are averaged over it, since the supercell and its k-point often have less symmetry than the defect. Where they split like nuclei by more than that, the group found is too low. A shell is the nuclei of one element that lie about as far from the defect's middle and whose principal values match within about 5% of the largest, by symmetry or by chance. Its values are their mean, and its place, neighbours and axis are those of one of them. Only the defect's own atoms, those with the most spin and the most strongly coupled are given, and none that lies nearly as close to the defect's image in the next cell. The values are for one frozen structure, whose spin can be gathered on fewer atoms than ESR finds. A real centre that hops or tunnels between like distortions shows their average, and one on another of the host's sites may differ.", "approximate_point_group": "C3", "shells": [{"nucleus": "¹⁷⁷Hf", "count": 1, "role": "the defect's own and the one with the most spin in HSE06", "place_Å": "0.00 0.00 1.39", "neighbours": "6 O at 2.05 to 2.14 Å", "spin_on_each_atom": {"HSE06": 0.622, "DD-PBE0": 0.633, "r²SCAN": 0.608, "PBEsol": 0.501}, "spin_in_its_sphere_in_HSE06": {"s": 0.006, "p": 0.007, "d": 0.556}, "isotropic_a_MHz": {"HSE06": 55.1, "DD-PBE0": 41.6, "r²SCAN": 90.2}, "axial_b_MHz": {"HSE06": 16.8, "DD-PBE0": 16.4, "r²SCAN": 14.1, "PBEsol": 16.2}, "principal_values_in_HSE06_MHz": [88.7, 38.3, 38.3], "axis_of_b_in_HSE06": "0.00 0.00 1.00"}, {"nucleus": "²⁵Mg", "count": 1, "role": "the defect's own", "place_Å": "0.00 0.00 -1.39", "from_the_nearest_atom_with_the_most_spin_Å": 2.78, "neighbours": "6 O at 1.96 to 2.13 Å", "spin_on_each_atom": {"HSE06": 0.014, "DD-PBE0": 0.013, "r²SCAN": 0.013, "PBEsol": 0.014}, "spin_in_its_sphere_in_HSE06": {"p": 0.001, "d": 0.002}, "isotropic_a_MHz": {"HSE06": -0.14, "DD-PBE0": 0.08, "r²SCAN": -0.19, "PBEsol": -1.94}, "axial_b_MHz": {"HSE06": -0.4, "DD-PBE0": -0.38, "r²SCAN": -0.39, "PBEsol": -0.35}, "principal_values_in_HSE06_MHz": [-0.93, 0.26, 0.26], "axis_of_b_in_HSE06": "0.00 0.00 1.00", "quadrupole_coupling_eQVzz/h_MHz": {"HSE06": 4.14, "DD-PBE0": 4.18, "r²SCAN": 4.08, "PBEsol": 3.81}, "η_in_HSE06": 0.0}, {"nucleus": "¹⁷O", "count": 3, "place_Å": "0.93 1.39 4.31", "from_the_nearest_atom_with_the_most_spin_Å": 3.37, "neighbours": "4 Al at 1.86 to 1.98 Å", "spin_on_each_atom": {"HSE06": 0.027, "DD-PBE0": 0.026, "r²SCAN": 0.029, "PBEsol": 0.03}, "spin_in_its_sphere_in_HSE06": {"s": 0.002, "p": 0.005}, "isotropic_a_MHz": {"HSE06": -18.1, "DD-PBE0": -16.1, "r²SCAN": -22.3, "PBEsol": -35.1}, "core's_part_of_a_in_HSE06_MHz": 0.69, "axial_b_MHz": {"HSE06": -1.5, "DD-PBE0": -1.51, "r²SCAN": -1.82, "PBEsol": -1.31}, "principal_values_in_HSE06_MHz": [-21.1, -16.6, -16.6], "axis_of_b_in_HSE06": "0.37 0.67 0.65", "quadrupole_coupling_eQVzz/h_MHz": {"HSE06": 2.3, "DD-PBE0": 2.3, "r²SCAN": 2.21, "PBEsol": 2.12}, "η_in_HSE06": 0.37}, {"nucleus": "¹⁷O", "count": 3, "place_Å": "-1.62 -0.03 -0.01", "from_the_nearest_atom_with_the_most_spin_Å": 2.14, "neighbours": "2 Al at 1.82 Å, 1 Mg at 2.13 Å and 1 Hf at 2.14 Å", "spin_on_each_atom": {"HSE06": 0.029, "DD-PBE0": 0.029, "r²SCAN": 0.029, "PBEsol": 0.026}, "spin_in_its_sphere_in_HSE06": {"s": 0.001, "p": 0.007}, "isotropic_a_MHz": {"HSE06": -8.95, "DD-PBE0": -8.17, "r²SCAN": -13.8, "PBEsol": -17.6}, "core's_part_of_a_in_HSE06_MHz": 1.28, "axial_b_MHz": {"HSE06": -2.64, "DD-PBE0": -2.68, "r²SCAN": -2.68, "PBEsol": -2.12}, "principal_values_in_HSE06_MHz": [-14.2, -6.49, -6.11], "axis_of_b_in_HSE06": "0.90 -0.05 -0.42", "quadrupole_coupling_eQVzz/h_MHz": {"HSE06": -2.87, "DD-PBE0": -2.89, "r²SCAN": -2.77, "PBEsol": -2.59}, "η_in_HSE06": 0.65}, {"nucleus": "²⁷Al", "count": 3, "place_Å": "-0.01 2.84 0.81", "from_the_nearest_atom_with_the_most_spin_Å": 2.9, "neighbours": "6 O at 1.82 to 2.00 Å", "spin_on_each_atom": {"HSE06": 0.003, "DD-PBE0": 0.003, "r²SCAN": 0.003, "PBEsol": 0.005}, "spin_in_its_sphere_in_HSE06": {"s": 0.001, "d": 0.001}, "isotropic_a_MHz": {"HSE06": 13.2, "DD-PBE0": 11.4, "r²SCAN": 15.4, "PBEsol": 30.6}, "axial_b_MHz": {"HSE06": 0.49, "DD-PBE0": 0.49, "r²SCAN": 0.46, "PBEsol": 0.39}, "principal_values_in_HSE06_MHz": [14.2, 12.9, 12.6], "axis_of_b_in_HSE06": "0.01 0.96 -0.26", "quadrupole_coupling_eQVzz/h_MHz": {"HSE06": 4.07, "DD-PBE0": 4.12, "r²SCAN": 3.89, "PBEsol": 3.81}, "η_in_HSE06": 0.45}, {"nucleus": "¹⁷O", "count": 3, "place_Å": "-0.84 1.70 2.17", "from_the_nearest_atom_with_the_most_spin_Å": 2.05, "neighbours": "3 Al at 1.83 to 1.96 Å and 1 Hf at 2.05 Å", "spin_on_each_atom": {"HSE06": 0.046, "DD-PBE0": 0.046, "r²SCAN": 0.046, "PBEsol": 0.043}, "spin_in_its_sphere_in_HSE06": {"p": 0.007}, "isotropic_a_MHz": {"HSE06": 1.48, "DD-PBE0": 1.48, "r²SCAN": -2.62, "PBEsol": -1.68}, "core's_part_of_a_in_HSE06_MHz": 1.48, "axial_b_MHz": {"HSE06": -3.27, "DD-PBE0": -3.31, "r²SCAN": -3.23, "PBEsol": -2.77}, "principal_values_in_HSE06_MHz": [-5.06, 4.79, 4.71], "axis_of_b_in_HSE06": "0.12 -0.24 0.96", "quadrupole_coupling_eQVzz/h_MHz": {"HSE06": 2.64, "DD-PBE0": 2.64, "r²SCAN": 2.62, "PBEsol": 2.49}, "η_in_HSE06": 0.87}, {"nucleus": "²⁷Al", "count": 3, "place_Å": "2.38 1.37 5.65", "from_the_nearest_atom_with_the_most_spin_Å": 5.07, "neighbours": "6 O at 1.85 to 1.98 Å", "spin_on_each_atom": {"HSE06": 0.001, "DD-PBE0": 0.001, "r²SCAN": 0.001, "PBEsol": 0.003}, "isotropic_a_MHz": {"HSE06": 3.72, "DD-PBE0": 2.85, "r²SCAN": 5.4, "PBEsol": 15.7}, "axial_b_MHz": {"HSE06": 0.29, "DD-PBE0": 0.28, "r²SCAN": 0.31, "PBEsol": 0.3}, "principal_values_in_HSE06_MHz": [4.31, 3.5, 3.37], "axis_of_b_in_HSE06": "0.73 -0.02 0.68", "quadrupole_coupling_eQVzz/h_MHz": {"HSE06": 2.44, "DD-PBE0": 2.47, "r²SCAN": 2.3, "PBEsol": 2.32}, "η_in_HSE06": 0.12}, {"nucleus": "²⁷Al", "count": 1, "place_Å": "0.00 0.00 5.11", "from_the_nearest_atom_with_the_most_spin_Å": 3.73, "neighbours": "6 O at 1.86 to 1.99 Å", "spin_on_each_atom": {"HSE06": 0.013, "DD-PBE0": 0.012, "r²SCAN": 0.014, "PBEsol": 0.017}, "spin_in_its_sphere_in_HSE06": {"p": 0.001, "d": 0.001}, "isotropic_a_MHz": {"HSE06": 1.32, "DD-PBE0": -0.19, "r²SCAN": 4.05, "PBEsol": 17.7}, "axial_b_MHz": {"HSE06": 1.16, "DD-PBE0": 1.08, "r²SCAN": 1.17, "PBEsol": 1.29}, "principal_values_in_HSE06_MHz": [3.64, 0.16, 0.16], "axis_of_b_in_HSE06": "0.00 0.00 1.00", "quadrupole_coupling_eQVzz/h_MHz": {"HSE06": 2.7, "DD-PBE0": 2.76, "r²SCAN": 2.56, "PBEsol": 2.48}, "η_in_HSE06": 0.0}], "agreement_between_methods": {"about": "Each is against HSE06. The overlap is 1 − Σ|s − s′|/Σ(|s| + |s′|) over all atoms, and is 1 where their spins are the same. The counts and the mean are over the shells above that have a principal value of 5 MHz or more in HSE06, and the mean is of the changes' sizes, in the principal value whose axis lies nearest to that of HSE06's largest.", "DD-PBE0": {"overlap_of_the_atoms'_spins": 0.99, "shells_with_the_same_sign_of_a": "5 of 5", "same_strongest_shell": true, "mean_change_in_the_largest_principal_value_percent": 9}, "r²SCAN": {"overlap_of_the_atoms'_spins": 0.98, "shells_with_the_same_sign_of_a": "4 of 5", "same_strongest_shell": true, "mean_change_in_the_largest_principal_value_percent": 37}, "PBEsol": {"overlap_of_the_atoms'_spins": 0.86, "shells_with_the_same_sign_of_a": "4 of 5", "same_strongest_shell": true, "mean_change_in_the_largest_principal_value_percent": 73}}, "host_crystal": {"space_group": "R-3c", "primitive_cell_Å": ["-4.7596 0.0000 0.0000", "2.3798 -4.1219 0.0000", "-2.3798 1.3740 4.3321"], "supercell_matrix": [[-2, -3, -1], [0, 2, -1], [3, 0, -1]], "nearest_image_Å": 12.7}, "run_times": ["a rough start in PBEsol or PBEsol+U, an HSE06 relaxation, and the couplings in HSE06 and then in the three other methods, in VASP (190 atoms): 4,792 s on 16 vCPUs (AMD EPYC)."]}